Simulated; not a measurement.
{"formula": "Ba2CaCuFe2F14", "space_group": "C2/c", "property": "electric field gradients and quadrupole couplings", "method": {"name": "r²SCAN+U (U = 3 eV on Cu and 2.5 eV on Fe)", "program": "dft", "known_error": "In our tests on 74 crystals, none a known magnet or with a U, 83 quadrupole couplings lay typically 10% from the measured ones, but small ones can be far off, and in four salts with nearly degenerate d orbitals Fe's Mössbauer splittings were mostly 1.6 to 3 times too large."}, "notes": ["The gradients are for atoms at rest. Vzz is the tensor's principal value of largest size. A coupling is the size of eQVzz/h, for the isotope's tabulated quadrupole moment Q (Stone, IAEA, INDC(NDS)-0833, 2021). A site's number counts its element's sites in the structure's order.", "The gradients are those of the magnetic state, whose order, uneven filling of the orbitals or slight distortion can give a site a gradient or an asymmetry that the structure's symmetry forbids. Where it makes a site's atoms differ, the largest is given. An NQR line leaves out the hyperfine field of that order, which would split it.", "The remaining notes are on the crystal's structure and ground state.", "In our tests on five chlorides and bromides, the gap in r²SCAN with a U was up to 1.5 eV too narrow. We have tested no fluoride, whose gap may be several eV too narrow.", "r²SCAN+U can choose the wrong magnetic order, or give one to a crystal that really has none.", "Where Cu is beyond divalent, the gap and the moments can be false: r²SCAN with a U gave both to LaCuO₃, whose films are paramagnetic metals (Wang et al., arXiv:2504.07369, 2025)."], "caution": "Some of these results are doubtful; see the notes after them.", "structure": {"cell": {"a": 13.772, "b": 5.362, "c": 14.792, "beta": 91.43}, "sites": [["Ba", "8f", 0.1907, 0.4338, 0.1214], ["Ca", "4e", 0, 0.9209, 0.25], ["Cu", "4a", 0, 0, 0], ["Fe", "8f", 0.1195, 0.4756, 0.3761], ["F", "8f", 0.0101, 0.4265, 0.6561], ["F", "8f", 0.0512, 0.0679, 0.1159], ["F", "8f", 0.0841, 0.296, 0.4849], ["F", "8f", 0.1235, 0.2023, 0.2917], ["F", "8f", 0.1339, 0.2276, 0.954], ["F", "8f", 0.1593, 0.3002, 0.7773], ["F", "8f", 0.2469, 0.0827, 0.5933]], "relaxed_in": "r²SCAN+U (U = 3 eV on Cu and 2.5 eV on Fe)", "starting_structure": "a measured one from the Crystallography Open Database"}, "values": {"sites": {"Ba": {"Vzz_1e21_V_per_m2": 5.26, "asymmetry": 0.49, "isotope": "137Ba", "quadrupole_coupling_size_MHz": 30.0, "highest_NQR_line_MHz": 15.6}, "Ca": {"Vzz_1e21_V_per_m2": 2.41, "asymmetry": 0.71, "isotope": "43Ca", "quadrupole_coupling_size_MHz": 2.37, "highest_NQR_line_MHz": 0.482}, "Cu": {"Vzz_1e21_V_per_m2": -21.0, "asymmetry": 0.62, "Vzz_axis": "at 88° to its shortest bond (to F)", "isotope": "63Cu", "quadrupole_coupling_size_MHz": 112, "highest_NQR_line_MHz": 59.3}, "Fe": {"Vzz_1e21_V_per_m2": -3.02, "asymmetry": 0.84}, "F1": {"Vzz_1e21_V_per_m2": 6.26, "asymmetry": 0.5}, "F2": {"Vzz_1e21_V_per_m2": 9.15, "asymmetry": 0.41}, "F3": {"Vzz_1e21_V_per_m2": 8.92, "asymmetry": 0.59}, "F4": {"Vzz_1e21_V_per_m2": 5.52, "asymmetry": 0.16}, "F5": {"Vzz_1e21_V_per_m2": 4.78, "asymmetry": 0.37}, "F6": {"Vzz_1e21_V_per_m2": 4.97, "asymmetry": 0.24}, "F7": {"Vzz_1e21_V_per_m2": 5.14, "asymmetry": 0.39}}}, "ground_state": {"method": "r²SCAN+U", "program": "dft", "energy_above_hull_meV_per_atom": 0, "magnetic_order": "ferrimagnetic", "kind_of_order_is_decided_in_this_method": false}, "notes_on_the_results": {"notes": ["By Löwdin's projections, Cu's d orbitals hold 9.15 electrons, and dxy + dx²−y² − (dxz + dyz)/2 − dz² is −0.73, with z along the axis of Vzz. These counts move charge from anions to cations, so they compare only between sites with like neighbours, and to about 0.03 electron. A positive imbalance makes Vzz more positive, but uneven p orbitals, which aren't counted, often outweigh it.", "Where the asymmetry is near 1, Vzz's sign and axis say little.", "The remaining notes are on the crystal's structure and ground state.", "The magnetic order is undecided, since the lowest states are too close to rank with confidence.", "The electrons with a U may settle in several states, and this is the lowest that a search found in this cell."]}, "run_times": {"this_property": ["r²SCAN+U single point with electric field gradients (40 atoms, 80 k-points, spin-polarised): 1.7 min on 16 vCPUs (AMD EPYC).", "r²SCAN+U single point (40 atoms, 80 k-points, spin-polarised): 1.9 min on 16 vCPUs (AMD EPYC).", "Together these used 58 vCPU-minutes."]}}